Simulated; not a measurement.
{"formula": "CaTe", "space_group": "Fm-3m", "property": "dielectric response", "method": {"name": "r²SCAN perturbation theory for the field, and r²SCAN+rVV10 finite displacements for the vibrations, at 0 K", "program": "dft", "known_error": "In our tests against measurements, in r²SCAN, electronic permittivities of main-group and closed-shell compounds were typically 4% too high (65 crystals), and static ones under 20 were 4% off (85, mostly measured at room temperature)."}, "notes": ["The indices and the reflectance, at normal incidence, hold well below the gap and above the vibrations, and the polarisability is by Clausius and Mossotti's relation.", "The listed frequencies are harmonic, at Γ and transverse, with each degenerate set given once. Stability away from Γ wasn't calculated.", "The values leave out spin–orbit coupling.", "The remaining notes are on the crystal's structure and ground state.", "The gap in r²SCAN+rVV10 is typically 20 to 30% too narrow, by our tests.", "With spin–orbit coupling a gap in r²SCAN+rVV10 is usually too narrow, so it needn't be nearer the real one than the gap without."], "caution": "The crystal's structure or ground state is in some doubt; see the notes after the results.", "values": {"static_permittivity": 11.2, "electronic_permittivity": 5.92, "ionic_permittivity": 5.3, "refractive_index": 2.43, "principal_refractive_indices": [2.434, 2.434, 2.434], "birefringence": 0.0, "reflectance_below_the_gap": 0.174, "electronic_polarisability_Å3_per_formula_unit": 9.49, "static_permittivity_tensor": [[11.2, 0, 0], [0, 11.2, 0], [0, 0, 11.2]], "electronic_permittivity_tensor": [[5.92, 0, 0], [0, 5.92, 0], [0, 0, 5.92]], "born_charges_e": [{"site": "Ca", "mean": 2.36}, {"site": "Te", "mean": -2.36}], "infrared_active_frequencies_cm-1": [163], "permittivity_that_each_adds": [5.3], "other_optical_frequencies_cm-1": [], "highest_polar_longitudinal_frequency_cm-1": 224}, "structure": {"cell": {"a": 6.348}, "sites": [["Ca", "4a", 0, 0, 0], ["Te", "4b", 0.5, 0.5, 0.5]], "relaxed_in": "r²SCAN+rVV10", "starting_structure": "a measured one from the Crystallography Open Database"}, "ground_state": {"method": "r²SCAN+rVV10", "program": "dft", "energy_above_hull_meV_per_atom": 0, "magnetic_order": "none"}, "notes_on_the_results": {"notes": ["The ions' part of the static permittivity comes from the vibration at 163 cm⁻¹, whose kinetic energy is 76% Ca and 24% Te.", "The structure's symmetry forbids piezoelectricity.", "The remaining notes are on the crystal's structure and ground state.", "Learned potentials relaxed some other structures of this formula and put them higher, and DFT didn't calculate them, so one may still be lower."]}, "run_times": {"this_property": ["r²SCAN+rVV10 finite-difference Γ-point phonons with their ground state (2 atoms, 5×5×5 k-mesh): 16 s on 4 vCPUs (AMD EPYC).", "r²SCAN DFPT permittivity and Born charges with their ground state (2 atoms, 5×5×5 k-mesh, 6×6×6 k-mesh for the field's response in a reduced basis): 17 s on 4 vCPUs (AMD EPYC).", "Together these used 2.2 vCPU-minutes."]}}